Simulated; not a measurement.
{"formula": "Ni", "space_group": "Fm-3m", "property": "relaxed structure and ground state", "method": {"name": "BLYP", "program": "dft", "in_general": "The crystal is relaxed with density functional theory in a plane-wave PAW code, using BLYP, a GGA functional, with spin. DFT starts from a learned potential's guess (PET-MAD or PET-OMat) where that lies near the starting structure, and from the starting structure too where the guess goes far. A few collinear magnetic orders are tried wherever a moment survives, and the relaxation keeps the starting symmetry unless such an order lowers it. All this is at 0 K, for perfectly ordered crystals, without zero-point energy, spin–orbit coupling, a Hubbard U or long-range dispersion forces."}, "structure": {"cell": {"a": 3.577}, "sites": [["Ni", "4a", 0, 0, 0]], "relaxed_in": "BLYP", "starting_structure": "a measured one from the Crystallography Open Database", "before_relaxation": {"space_group": "Fm-3m", "cell": {"a": 3.524}, "sites": [["Ni", "4a", 0, 0, 0]]}}, "values": {"volume_Å3_per_atom": 11.44, "density_g_per_cm3": 8.52, "formation_energy_eV_per_atom": 0.0, "band_gap_eV": 0.0, "magnetic_order": "ferromagnetic", "net_spin_moment_μB_per_formula_unit": 0.63, "largest_atomic_spin_moment_μB": 0.67}, "measured": ["Measured at 293 K: a = 3.524 Å (Suh et al., Journal of Materials Science, 1988; COD 9013024). The relaxed volume is 4.6% larger."], "notes_on_the_results": {"notes": ["Relaxed Ni: space group Fm-3m, 1 atom in the primitive cell, 11.44 Å³ per atom, 8.52 g/cm³", "Neighbours: Ni has 12 Ni at 2.53 Å [cuboctahedron].", "Formation energy: 0.000 eV per atom, from ferromagnetic fcc Ni (space group Fm-3m).", "Magnetism: ferromagnetic, with a net moment of 0.63 μB per formula unit (μ₀M = 0.645 T). The moments within atomic spheres, whose radii are about 0.4 of each atom's shortest bond and so grow with it, are Ni 0.67 μB.", "This is the lowest state found from eight collinear starts. On the structure relaxed from parallel spins, rougher runs with fewer k-points give the states these energies in meV per Ni, by the share of Ni–Ni pairs that are opposed: parallel, 0; 1/4 at 2.53 Å (0.5 μB on Ni), +42; 1/3 at 2.53 Å (0.4 μB on Ni), +53; half at 2.53 Å (0.3 μB on Ni), +54. With each relaxed and with the full k-points, the best other state of short period lies 53 meV per Ni higher. An order that turns over less often, as with two layers up and two down, or unevenly, as with one spin in four, lies closer to parallel spins, at +42 meV per Ni in the rougher runs, but isn't counted as the best other state. The list leaves out further states, from +55 up.", "Band gap (BLYP): none, so it is a metal. The density of states at the Fermi level, averaged over about 0.1 eV, is 1.79 per eV per atom. Its spin polarisation is 81%, in favour of the minority spin."]}, "run_times": {"this_calculation": ["BLYP single point, 12 runs: from 1 s (1 atom, 17×17×17 k-mesh, light settings) to 11 s (4 atoms, 1,728 k-points, spin-polarised, light settings) on 4 vCPUs, summing to 42 s.", "BLYP single point (4 atoms, 1,728 k-points, spin-polarised, light settings): 27 s on 16 vCPUs (AMD EPYC).", "BLYP relaxation, 2 runs (1 atom, spin-polarised): 6 s (20×20×20 k-mesh, 6 steps) and 9 s (26×26×26 k-mesh, 4 steps) on 4 vCPUs (AMD EPYC).", "BLYP relaxation (2 atoms, 8,788 k-points, spin-polarised, 5 steps): 17 s on 16 vCPUs (AMD EPYC).", "BLYP single point with band energies (1 atom, 26×26×26 k-mesh, bands at 515 k-points, spin-polarised): 5 s on 4 vCPUs (AMD EPYC).", "Together these used 16 vCPU-minutes."]}}